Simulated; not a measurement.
{"formula": "ZnGa2Te2Se2", "space_group": "P1", "property": "band gap under pressure", "method": {"name": "r²SCAN+rVV10, from cells of slightly less and more volume with the shape and atoms relaxed, at 0 K", "program": "dft", "known_error": "In our tests of r²SCAN on nine mostly stiff crystals without moments, the gap's dE/d ln V was on average 1.0 eV from the measured one and its dE/dP 7 meV per GPa, though a soft crystal's error per GPa can be many times that."}, "notes": ["The slopes leave out spin–orbit coupling, which can change them.", "The remaining notes are on the crystal's structure and ground state.", "The gap in r²SCAN+rVV10 is typically 20 to 30% too narrow, by our tests.", "With spin–orbit coupling a gap in r²SCAN+rVV10 is usually too narrow, so it needn't be nearer the real one than the gap without."], "values": {"gap_slope_with_pressure_meV_per_GPa": null, "gap_slope_with_log_volume_eV": null, "least_direct_gap_slope_with_log_volume_eV": -3.44, "hydrostatic_bulk_modulus_GPa": 41.1}, "structure": {"cell": {"a": 5.717, "b": 5.787, "c": 6.928, "alpha": 113.6, "beta": 113.98, "gamma": 90.07}, "sites": [["Zn", "1a", 0, 0, 0], ["Ga", "1a", 0.2722, 0.7675, 0.4973], ["Ga", "1a", 0.4993, 0.535, 0.9952], ["Te", "1a", 0.0995, 0.1506, 0.7246], ["Te", "1a", 0.868, 0.3905, 0.2714], ["Se", "1a", 0.3942, 0.9025, 0.2544], ["Se", "1a", 0.6319, 0.6291, 0.7386]], "relaxed_in": "r²SCAN+rVV10", "starting_structure": "a calculated one from the Open Quantum Materials Database"}, "ground_state": {"method": "r²SCAN+rVV10", "program": "dft", "energy_above_hull_meV_per_atom": 15, "band_gap_eV": 1.68, "band_gap_with_spin_orbit_eV": 1.53, "magnetic_order": "none"}, "notes_on_the_results": {"notes": ["With 2% less and more volume (steps of 0.02 in ln V), and the shape and atoms relaxed, the pressure changes by +0.86 and −0.78 GPa, which is a bulk modulus of 41.1 GPa. Each 1% of volume changes a by 0.34%, b by 0.37% and c by 0.26%, and the angles too.", "The r²SCAN+rVV10 gap changes by +38 meV when squeezed and by −69 meV when stretched. Those make no single slope, as the bottom of the conduction bands moves to another k-point when squeezed. The squeezed side alone gives a dE/d ln V of −1.90 eV and the stretched side −3.45, and neither counts as a result.", "The least direct gap changes by +69 meV when squeezed and by −69 meV when stretched, so its dE/d ln V is −3.44 eV and its dE/dP is 83.6 meV per GPa."]}, "run_times": {"this_property": ["r²SCAN+rVV10 relaxation in a fixed cell, 9 runs (7 atoms, 240 k-points): from 17 s (1 step) to 47 s (5 steps) on 16 vCPUs (AMD EPYC), summing to 5.4 min.", "r²SCAN+rVV10 single point with band energies, 3 runs (7 atoms, 4×4×4 k-mesh, bands at 96 k-points): 11 to 13 s each on 16 vCPUs (AMD EPYC), summing to 35 s.", "Together these used 96 vCPU-minutes."]}}